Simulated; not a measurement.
{"formula": "K2MgCuH5", "space_group": "Cmc2_1", "property": "band gap", "method": {"name": "HSE06, without phonons or spin–orbit coupling, but for the values that name the coupling", "program": "dft", "known_error": "In our tests on 80 compounds of Cu or Ag, HSE06 missed the measured gap by 0.35 eV on average, and was usually too narrow."}, "notes": ["HSE06's band edges were sought on its k-mesh, at points where the ground state's bands lie at or near their edges, and where its own levels pointed to a narrower gap. So a place that symmetry doesn't fix is usually taken from those bands, and is only rough.", "Coordinates of k are in the reciprocal axes of the conventional cell."], "values": {"band_gap_eV": 3.47, "gap_type": "indirect", "valence_top_at": "near k = (0.27, 1, 0)", "conduction_bottom_at": "near k = (0.41, 0.16, 0)", "least_direct_gap_eV": 3.8, "least_direct_gap_at": "near k = (0.37, 0.2, 0.01)", "band_gap_with_spin_orbit_eV": 3.42}, "structure": {"cell": {"a": 3.186, "b": 14.588, "c": 11.257}, "sites": [["K", "4a", 0, 0.1048, 0], ["K", "4a", 0, 0.1342, 0.3323], ["Mg", "4a", 0, 0.1888, 0.6375], ["Cu", "4a", 0, 0.4355, 0.2471], ["H", "4a", 0, 0.0479, 0.6737], ["H", "4a", 0, 0.3058, 0.0215], ["H", "4a", 0, 0.3152, 0.6581], ["H", "4a", 0, 0.3243, 0.2619], ["H", "4a", 0, 0.4965, 0.3646]], "relaxed_in": "r²SCAN", "starting_structure": "a calculated one from the Alexandria database"}, "ground_state": {"method": "r²SCAN", "program": "dft", "energy_above_hull_meV_per_atom": 74, "band_gap_eV": 2.48, "magnetic_order": "none"}, "notes_on_the_results": {"notes": ["The gap with spin–orbit coupling is HSE06's, less the 0.05 eV that the coupling takes from the gap in r²SCAN on this structure."]}, "run_times": {"this_property": ["HSE06 single point with band energies (18 atoms, 40 k-points, bands at 5 k-points): 40 s on 16 vCPUs (Intel Xeon).", "r²SCAN+SOC single point with band energies (18 atoms, 48 k-points, with a search for the band edges over many further k-points): 68 s on 16 vCPUs (Intel Xeon).", "Together these used 29 vCPU-minutes.", "Of these, the runs added for a study of the band edges with spin–orbit coupling (methods run: r²SCAN+SOC) used 18 vCPU-minutes.", "A calculation may also rest on runs that weren't added for it."]}}